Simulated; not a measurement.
{"formula": "SrO", "space_group": "Fm-3m", "property": "a first look at the mean thermal expansion and, from orthorhombic up, each axis's", "method": {"name": "quasi-harmonic phonons in a learned potential, starting from the crystal as relaxed in r²SCAN", "program": "the learned potential PET-OMAD", "settings": {"potential": "PET-OMAD"}, "run_in": "PET-OMAD", "by_quantity": ["bulk modulus: PET-OMAD, Reuss's bound at 300 K, on a structure that the potential relaxed and DFT didn't", "Grüneisen parameter, linear thermal expansion: PET-OMAD, quasi-harmonic to first order, on a structure that the potential relaxed and DFT didn't, at 300 K", "heat capacity: PET-OMAD, quasi-harmonic to first order, at constant pressure, on a structure that the potential relaxed and DFT didn't, at 300 K", "mean linear thermal expansion: PET-OMAD, quasi-harmonic to first order, on a structure that the potential relaxed and DFT didn't"], "in_general": "The potential, not DFT, relaxes the crystal, whose phonons are calculated with it pulled and pushed. Grüneisen's relation gives the expansion, at the volume of 0 K. A potential's phonons can change erratically with strain. Which axis expands most is often wrong. The potential gives the forces and stresses. Our own scripts relax the crystal and take its compliance and force constants by finite differences, phonopy interpolates those, and the scripts sum over the modes.", "caveats": ["This first-order formula was chosen here over the full quasi-harmonic one because it matched measured expansions better, and this crystal may have been among those compared."]}, "values": {"mean_linear_thermal_expansion_at_300_K_by_a_learned_potential_in_10⁻⁶/K": 13.6, "mean_linear_thermal_expansion_from_300_to_1000_K_by_a_learned_potential_in_10⁻⁶/K": 14.5, "mean_Grüneisen_parameter_at_300_K_by_a_learned_potential": 1.6, "thermal_pressure_coefficient_at_300_K_by_a_learned_potential_in_MPa/K": 3.54, "Reuss_bulk_modulus_at_300_K_by_a_learned_potential_in_GPa": "85.1 (and 88.6 at 0 K without vibrations)", "heat_capacity_at_constant_pressure_at_300_K_by_a_learned_potential_in_J/(K·mol_of_atoms)": 23.0, "thermal_expansion_along_a_at_300_K_by_a_learned_potential_in_10⁻⁶/K": 13.6, "thermal_expansion_along_b_at_300_K_by_a_learned_potential_in_10⁻⁶/K": 13.6, "thermal_expansion_along_c_at_300_K_by_a_learned_potential_in_10⁻⁶/K": 13.6}, "structure": {"cell": {"a": 5.16}, "sites": [["Sr", "4a", 0, 0, 0], ["O", "4b", 0.5, 0.5, 0.5]], "relaxed_in": "r²SCAN", "starting_structure": "a measured one from the Crystallography Open Database"}, "notes_on_the_results": {"notes": ["Thermal expansion, quasi-harmonic to first order, in the learned potential PET-OMAD, which learned PBEsol. The potential itself relaxed the crystal, to 16.82 Å³ per atom, and every value here is for that structure, which DFT didn't relax. The phonons are on a dense mesh, with the crystal pulled and pushed a little. It leaves out electrons, spins, defects, melting and other changes of phase, and any anharmonicity beyond the modes' shift with strain.", "At 300 K the mean linear coefficient is 13.6 × 10⁻⁶/K. The mean coefficient is 7.8 at 100 K, 12.2 at 200 K, 14.1 at 400 K, 14.4 at 500 K, 14.6 at 700 K and 14.7 at 1000 K, and averages 14.5 from 300 to 1000 K. The modes and the stiffness are kept as at 0 K, so a real crystal's coefficient usually rises further when hot.", "At 300 K the coefficient is the mean Grüneisen parameter, 1.60, times the heat capacity, 2.22 J/(K cm³), over three times the bulk modulus, 87.0 GPa by Reuss's bound, all at the volume that zero-point motion gives at 0 K. The first two multiply to the thermal pressure coefficient, by which the pressure rises at fixed volume: 3.54 MPa/K.", "The lower half of the modes, at 132 cm⁻¹ on average and with 96% of their kinetic energy on Sr, have a Grüneisen parameter of 1.53, and add 6.9 × 10⁻⁶/K to the mean coefficient. For the upper half (293 cm⁻¹, 96% on O) those are 1.67 and 6.6.", "Zero-point motion changes the static crystal's volume by +0.66%, and warming to 300 K by a further +0.80%. That takes the bulk modulus from the static crystal's 88.6 GPa to 85.1. The heat capacity at 300 K is 22.6 J/(K·mol of atoms) at constant volume, and 23.0 at constant pressure."]}, "run_times": {"this_calculation": ["The learned potential PET-OMAD, relaxation (2 atoms): 6 s on 4 vCPUs (AMD EPYC).", "The learned potential PET-OMAD, relaxation, and quasi-harmonic phonons in supercells (2-atom unit cell): 26 s on 4 vCPUs (AMD EPYC).", "Together these used 2.1 vCPU-minutes."]}}